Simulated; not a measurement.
{"step": "Ni(CH2CHCH2)(Cp)* → Ni(CH2CHCH2)* + (Cp)*", "covered_by": "Si*, 3 in the cell, or 2.6 a nm²", "abbreviations": {"Cp": "cyclopentadienyl, C5H5"}, "face": "NiSi(111)", "about": "Part of a network of reactions for the thermal atomic layer deposition of NiSi on itself. The slab was cut from the crystal at rev-vdW-DF2's lattice (a = 5.156, b = 3.364, c = 5.600 Å), and is 8.2 Å thick, with its lowest 57% of atoms held and Ni and Si outermost. In rev-vdW-DF2 it had the lowest surface energy, by only 1 to 3%, of 39 endings of 9 low-index faces that aren't polar, each in its smallest cell, at chemical potentials midway between those of the film's equilibria with its two neighbouring solids. In rev-vdW-DF2's tests of this slab with Cl, CO and an adatom, a finer k-mesh than the energies' moved an energy of adsorption by up to 0.01 eV (0.8%), a wider cell (where the site was the same) by 0.009 eV (0.7%), and more held layers by 0.03 eV (2.3%), where the percentages are of those energies' mean size.", "method": "Plane-wave PAW DFT in our DFT code. rev-vdW-DF2 made the structures and vibrations, from starts that learned potentials proposed, and r²SCAN+rVV10, optB88-vdW and RPBE are single points on those structures. optB88-vdW is close kin to rev-vdW-DF2, so their agreement shows little. RPBE has no dispersion, so it binds large fragments too weakly, to the slab and to each other. A star marks what is adsorbed. Energies are electronic, with no zero-point energy unless they say so. PET-MAD ran with D3 dispersion. The slab is Ni42Si48, with its lowest 51 atoms held, in a cell of 1.16 nm² by 27.5 Å, with a dipole correction. Its k-mesh is 2×2 shifted for structures and 3×3 shifted for energies, which are extrapolated from a Gaussian smearing of 0.2 eV. Each energy had a search for lower electronic states. rev-vdW-DF2's also tested for a magnet, and the other methods have spin only where it found one. In a bond or a structure the slab's atoms are marked (s) and the layer's (l), and z is from the slab's highest atom under the layer alone. Atoms count as bonded within 1.22 times the sum of their covalent radii plus 0.1 Å, and hollows of different stacking aren't told apart. Wavenumbers are with the slab held still, so by the reduced mass the stretch of a bond to one of its atoms is too low, by up to about half where that atom is much the lighter. The layer is held still too, so the stretch of a heavy atom's bond to one of its light atoms can be several times too low. The layer serves as the surface. Its atoms stay near their places in the lowest arrangement found in which all touch the slab, and none of the slab's moves by over about 1.8 Å. Each energy is taken against that layer alone. Whatever the equation names is added to the whole layer. Whether such a layer would form, or last at a process's temperature, isn't tested here. Each reactant and product is at its lowest found, in a cell of its own with the whole layer.", "the_layer_alone_in_rev-vdW-DF2": {"copies_by_their_bonds": {"Si to 2 Ni and 3 Si": 3}}, "search": "The learned potential PET-MAD began 32 scans, and refined the lowest. DFT tried 2 of its lowest paths, and a lower one may exist. Moves between sites are taken to be faster than the step.", "known_errors": ["Against 15 barriers of small molecules on Ru, Rh, Ir and NiAl, derived from measurements (three are those of functionals that match molecular beams, one of them RPBE), the mean absolute error was 0.41 eV (46% of the mean size) in rev-vdW-DF2, 0.50 (55%) in r²SCAN+rVV10, 0.35 (39%) in optB88-vdW and 0.16 (18%) in RPBE. On average rev-vdW-DF2 put the 7 from the gas 0.56 eV (77%) too low, the 5 splittings on the surface 0.29 eV (31%) too low and the 3 recombinations 0.28 eV (22%) too high. In rev-vdW-DF2, 29 differences between them of over 0.2 eV (0.87 on average) were 58% off, and 86% had the right sign. So rev-vdW-DF2 missed our pass mark (0.2 eV and 25%, with differences under 50% off and 85% right in sign). RPBE met it. Trends between faces are barely tested. No measured case had a halogen, a precursor or a large ligand, or was on Mo or a silicide.", "In all 26 whole reactions that were checked against tabulated enthalpies (of metal halides, carbonyls and RuO₄), all four methods put the way from the gaseous precursor to the film too far uphill, by a mean 1.6 to 1.9 eV a molecule (47% to 57% of the mean size). Their spread doesn't show this error, and how it's shared among the steps is unknown.", "That check is of clean faces. Among spectators only two values were checked, water's binding among O on Ru and CO's barrier to burning among O on Rh (with 0.44 of a layer, against the measured 0.5), and the mean absolute error was 0.18 eV (20% of the mean size) in rev-vdW-DF2, 0.33 (37%) in r²SCAN+rVV10, 0.18 (21%) in optB88-vdW and 0.27 (30%) in RPBE. These are too few for a pass.", "A lower arrangement may exist. A fragment that is no step's reactant has seldom had such a start.", "Of 161 random states and tops on covered faces, a search twice as long from another seed found one lower by over 0.1 eV for 29 (18%), by 1.12 eV at most, and only a higher one for 25. It found one for 1 of the 2 that had none.", "In 14 random cases with no spin in the narrower cells, VASP's r²SCAN+rVV10 gave the saddles' heights over their two ends within 0.008 eV of this program's on average (1.0% of their mean size), and 0.04 eV at worst."], "outcome": "The top is a saddle that was converged on DFT's forces, with a negative curvature along its mode. DFT relaxations from its two sides gave the structures before and after it. Those could stop at 0.05 eV/Å, so either may be a shelf and no true minimum. It's the highest point of a path of several stages, not all of which DFT followed.", "top_above_the_reactants_eV": {"covered": {"rev-vdW-DF2": 0.91, "r²SCAN+rVV10": 1.1, "optB88-vdW": 0.84, "RPBE": 1.03, "range": "0.26 eV, 27% of their mean size (0.26 eV without RPBE)"}, "clean": {"rev-vdW-DF2": 0.38, "r²SCAN+rVV10": 0.4, "optB88-vdW": 0.41, "RPBE": 0.43}}, "top_above_the_free_molecule_eV": {"covered": {"rev-vdW-DF2": -0.95, "r²SCAN+rVV10": -0.9, "optB88-vdW": -1.13, "RPBE": 0.53, "range": "1.66 eV, 189% of their mean size (0.23 eV without RPBE)", "signs": "differ, but only by RPBE's"}, "clean": {"rev-vdW-DF2": -1.54, "r²SCAN+rVV10": -1.75, "optB88-vdW": -1.63, "RPBE": -0.14}}, "rise_of_the_top_from_the_clean_face_eV": {"rev-vdW-DF2": 0.59, "r²SCAN+rVV10": 0.85, "optB88-vdW": 0.5, "RPBE": 0.67, "range": "0.35 eV, 54% of their mean size (0.35 eV without RPBE)", "signs": "agree"}, "rates": {"about": "By transition-state theory, at kT/h over the highest in free energy of the top and the two sides, with no tunnelling, diffusion or count of equivalent paths. Where two fragments meet, a constant is per site, and is to be multiplied by both coverages. The adsorbate's atoms vibrate harmonically on a rigid slab, with imaginary modes and those under 50 cm⁻¹ raised to that, which understates the entropy of what is loosely bound. They leave out the layer's own vibrations and the entropy of its arrangements. The products apart have no energy here, so no rise to them is counted.", "°C": [200, 300, 400], "forward": {"rev-vdW-DF2_zero_point_change_to_the_top_eV": -0.02, "rev-vdW-DF2_prefactor_over_the_top_at_300_°C_per_s": "1.4e+13", "log10_rate_constant_per_s": {"rev-vdW-DF2": [3.6, 5.3, 6.5], "r²SCAN+rVV10": [1.6, 3.6, 5.1], "optB88-vdW": [4.4, 5.9, 7.1], "RPBE": [2.3, 4.3, 5.6], "range": [2.8, 2.3, 2.0], "range_without_RPBE": [2.8, 2.3, 2.0]}}, "from_the_gas": {"about": "Of an ideal gas that is trapped at every collision, and then either leaves or takes this step, on 15 sites a nm².", "collisions_per_site_and_s_at_10_Pa": [6300.0, 5700.0, 5300.0], "log10_chance_per_collision": {"rev-vdW-DF2": [0.0, 0.0, 0.0], "r²SCAN+rVV10": [0.0, 0.0, 0.0], "optB88-vdW": [0.0, 0.0, 0.0], "RPBE": [-11.2, -10.0, -9.2], "range": [11.2, 10.0, 9.2], "range_without_RPBE": [0.0, 0.0, 0.0]}}}, "in_rev-vdW-DF2": {"apart": {"Ni(CH2CHCH2)(Cp)*": "Ni to 1 Si; C to 1 Si (×2)"}, "along_the_path": {"before": {"eV_against_the_top_on_the_structures_mesh": -0.72, "parting_Ni1–C14_Å": 2.1, "bonded": "Ni to 2 Si; C to 1 Si (×2)"}, "top": {"eV_against_the_top_on_the_structures_mesh": 0.0, "parting_Ni1–C14_Å": 3.28, "bonded": "Ni to 2 Si; C to 1 Si (×2)"}, "after": {"eV_against_the_top_on_the_structures_mesh": -0.53, "parting_Ni1–C14_Å": 4.09, "bonded": "Ni to 2 Ni and 3 Si; C to 1 Si"}}, "at_the_top": {"bonds_to_the_slab_Å": {"Ni1–Si(s)": [2.16], "Ni1–Si(l)": [2.25], "C2–Si(s)": [1.99], "C16–Si(s)": [2.02]}, "own_bonds_Å": {"Ni1–C5": 2.05, "C2–C5": 1.49, "Ni1–C7": 2.05, "C5–C7": 1.39, "C10–C12": 1.45, "C12–C14": 1.37, "C14–C16": 1.48, "C10–C18": 1.37, "C16–C18": 1.48}, "bader_charge_e": -1.31, "bader_charges_e": {"Ni1": -0.07, "C2": -0.56, "C5": -0.1, "C7": -0.15, "C10": -0.04, "C12": -0.04, "C14": -0.06, "C16": -0.52, "C18": -0.06}, "work_function_eV": {"the_layer_alone": 4.85, "with_it": 4.42}, "wavenumbers_cm-1": "54i 41 63 77 106 110 122 143 186 190 221 268 355 360 393 482 555 617 664 687 688 724 803 805 847 868 872 875 889 905 949 971 1023 1039 1068 1083 1098 1171 1197 1238 1270 1367 1371 1376 1416 1498 1518 2912 2943 2980 3015 3022 3100 3106 3113 3122 3137", "structure_Å": "Ni1 0.00 0.00 1.70; C2 -0.20 2.84 1.91; H3 0.44 3.69 2.21; H4 -1.24 3.18 1.90; C5 -0.07 1.69 2.86; H6 -0.93 1.51 3.52; C7 1.11 1.00 3.11; H8 1.19 0.34 3.98; H9 2.05 1.31 2.65; C10 0.50 -4.16 3.31; H11 1.45 -4.46 3.76; C12 -0.09 -2.85 3.45; H13 0.32 -2.03 4.03; C14 -1.28 -2.82 2.76; H15 -1.99 -2.01 2.72; C16 -1.47 -4.13 2.10; H17 -2.48 -4.58 2.19; C18 -0.33 -4.95 2.57; H19 -0.18 -6.00 2.32; Si(s) 0.29 -1.11 -0.13; Si(l) -1.92 -0.14 0.53; Si(s) 0.40 2.42 0.06; Si(s) -1.24 -3.92 0.10"}}, "notes": ["Ni(CH2CHCH2)(Cp)* is bound differently on the clean face (Ni to 1 Si; C to 1 Si), so the two faces' values are of unlike states.", "On the clean face, the reactants are still whole on both sides of the saddle, so it only changes how they're bound.", "The two faces' tops are bound in unlike ways, so their difference includes a change of path."], "run_times": ["a search for a fragment's layers with the learned potential PET-MAD (111 atoms): 1,681 s on 16 vCPUs (AMD EPYC).", "anneals by molecular dynamics, and relaxations with a learned potential, and not DFT (93 atoms): 109 s on one shared H100.", "relaxations with a learned potential, and not DFT (93 atoms): 1 s on one shared H100.", "rev-vdW-DF2 relaxation of a slab in our DFT code, 3 runs (93 atoms): 51 to 58 s each on 16 vCPUs (AMD EPYC).", "rev-vdW-DF2 single point on a slab in our DFT code, with a search for lower electronic states, 4 runs (93 to 112 atoms): 30 to 448 s each on 16 vCPUs (AMD EPYC, Intel Xeon).", "a search for a fragment's poses with the learned potential PET-MAD (112 atoms): 1,767 s on 16 vCPUs (AMD EPYC).", "a search for a step's saddles with the learned potential PET-MAD (112 atoms): 3,008 s on 16 vCPUs (Intel Xeon).", "rev-vdW-DF2 search for a saddle and its ends in our DFT code, with the learned potential PET-MAD choosing the steps (112 atoms): 3,941 s on 16 vCPUs (Intel Xeon).", "r²SCAN+rVV10 single point on a slab in our DFT code, with a search for lower electronic states, 2 runs (93 to 112 atoms): 430 to 434 s each on 16 vCPUs (Intel Xeon).", "optB88-vdW single point on a slab in our DFT code, with a search for lower electronic states, 2 runs (93 to 112 atoms): 59 to 144 s each on 16 vCPUs (AMD EPYC, Intel Xeon).", "RPBE single point on a slab in our DFT code, with a search for lower electronic states, 2 runs (93 to 112 atoms): 44 to 83 s each on 16 vCPUs (AMD EPYC, Intel Xeon).", "rev-vdW-DF2 force constants of an adsorbate by finite differences in our DFT code, 4 runs (112 atoms): 834 to 2,138 s each on 16 vCPUs (Intel Xeon)."]}